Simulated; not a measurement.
{"material": "amorphous SiO₂/largely crystalline HfO₂ with an oxide layer of 50% La and 50% Pa", "family": "dipole layers between amorphous silica and largely crystalline hafnia", "design": {"dopant": "La", "codopant": "Pa", "share": 50}, "added_cations_1e14_per_cm2": {"La": 3.63, "Pa": 3.63}, "method": "Learned potentials made this structure. NEP89 quenched the two films, and PET-MAD relaxed them, and then, with every mass set to 25 u, melted the middle of the stack at 5000 K, held it at 3200 K for 4.5 ps, cooled it to 1400 K in 9 ps and then to 100 K, and relaxed it. r²SCAN at 500 eV (PAW, Γ point, dipole correction) then relaxed it for up to 12 steps, towards 0.12 eV/Å. Atoms tagged 0 stayed where the potentials put them, and those tagged 2 moved as one body. The undoped stacks' and crystalline oxides' values were calculated beforehand in the DFT code, with the same PAW files. A threshold shift is the vacuum step of a blank, which is the same stack with a layer of HfO₂, less this stack's.", "check_against_measurements": "This method missed its check: for six elements, differences between mean shifts were 0.32 V off, where 0.25 was allowed and predicting no change gives 0.44. That supports a large change's direction, and not its size. The other quantities are unchecked. No measured shift was compared for Pa.", "limits": "There is no silicon channel, gate metal or fixed charge, and the layer was put at the interface by hand. The potentials have no explicit long-range electrostatics. PET-MAD's energies favour large dipoles more than r²SCAN's do, so it probably exaggerates differences between layers. The slab's free faces can set its gap. The melt's height is fixed by an assumed volume for each oxide, which the added thickness mostly repeats.", "note": "This is one small glass. Its step scatters from glass to glass by 0.6 to 1.2 V, depending on the layer, so only the mean of many is a prediction. A state's shares are as the DFT code divides it among the atoms, and another division would give other shares.", "zero_of_the_shifts": "The blank only adds HfO₂ to HfO₂, which should shift nothing, yet its vacuum step lies 0.26 ± 0.05 V from that of the stack with no layer, for an unknown cause. So the zero of these shifts is unsure by about that much, and those from the blank were mostly more negative than the measured ones.", "threshold_shift_of_all_cells_V": {"mean": -0.387, "standard_error": 0.07, "cells": 128, "mean_from_the_stack_with_no_layer": -0.122}, "r2SCAN": {"vacuum_step_hafnia_less_silica_eV": -0.756, "slab_gap_eV": 3.099, "highest_filled_state_shares": {"O": 0.87, "Si": 0.0, "Hf": 0.01, "La": 0.02, "Pa": 0.09}, "lowest_empty_state_shares": {"O": 0.14, "Si": 0.0, "Hf": 0.01, "La": 0.03, "Pa": 0.82}, "threshold_shift_V": -0.22, "largest_force_left_eV_per_angstrom": 0.109, "dopants": {"La": {"effective_coordination_number": 5.47, "oxygen_bond_angstrom": 2.405, "share_of_its_oxygens_on_Si": 0.32, "share_of_its_oxygens_on_Hf": 0.37}, "Pa": {"effective_coordination_number": 6.22, "oxygen_bond_angstrom": 2.219, "share_of_its_oxygens_on_Si": 0.05, "share_of_its_oxygens_on_Hf": 0.62}}, "Si_O_Si_bridges": 46, "oxygens_on_one_Si": 4, "O_O_bonds": 0}, "structure_from_the_learned_potentials": {"cell_angstrom": [10.5, 10.5, 30.0], "elements": "O O O O O O Si O Si Si Si O O O O O Si Si Si O O O O O O Si Si Si O O O Si O O O O Si O O O O Si O O O O Si Si O O Si Si O O Si O O O O O Si Si Si Si O O O Si O O O Si O O Hf O O Hf O Hf O O O Hf O Hf O O O O Hf O Hf Hf Hf Hf O O O O O O Hf O O O Hf O Hf O O O O Hf O O Hf Hf O O O Hf O O Hf O Hf O O O Hf Hf O O O Hf Hf O O O O Hf O O O O O O La O O Pa Pa O O O O La O O O La Pa La O O Pa O", "tags": "101110011011010001010010011000100001011110010000100011110011111001010101211122122221221112212111211211222111121122221212211221122111221221112221111111111111111111111111", "positions_angstrom": [[7.852, 2.663, 9.865], [5.072, 6.774, 6.604], [5.807, 5.938, 9.97], [7.268, 9.893, 12.665], [9.871, 10.014, 12.275], [7.881, 7.636, 6.266], [1.552, 8.604, 6.609], [3.482, 6.758, 10.685], [4.244, 5.554, 9.902], [4.148, 9.952, 6.442], [8.396, 0.161, 11.819], [1.815, 5.901, 12.507], [2.979, 3.093, 6.511], [3.715, 2.161, 12.571], [3.766, 5.393, 8.334], [9.77, 1.144, 8.698], [4.413, 2.364, 6.742], [5.858, 9.049, 12.449], [8.202, 1.289, 9.102], [4.052, 4.18, 10.765], [1.189, 4.68, 8.093], [5.832, 3.13, 6.434], [1.94, 0.316, 12.257], [2.469, 7.542, 7.474], [9.342, 5.638, 5.545], [1.974, 6.9, 11.257], [3.516, 0.644, 11.997], [9.357, 4.074, 5.992], [6.7, 7.83, 8.458], [0.802, 9.751, 7.473], [1.082, 6.663, 9.938], [0.252, 5.694, 8.954], [4.373, 0.968, 5.894], [9.897, 6.681, 7.953], [2.63, 5.498, 6.01], [8.079, 6.877, 10.722], [3.447, 0.871, 8.896], [7.945, 4.948, 15.318], [0.656, 9.885, 10.05], [6.023, 2.646, 11.747], [9.783, 5.93, 12.626], [7.42, 2.819, 6.714], [1.883, 1.278, 8.712], [3.802, 0.591, 10.423], [0.444, 3.66, 5.904], [4.423, 2.023, 8.331], [1.805, 4.212, 6.636], [0.62, 0.262, 8.712], [5.727, 7.885, 13.501], [3.784, 10.035, 8.034], [9.432, 7.019, 6.413], [6.34, 7.835, 6.881], [0.509, 7.289, 14.525], [9.765, 4.964, 10.035], [6.661, 7.32, 10.011], [5.704, 4.027, 16.438], [8.34, 2.939, 5.306], [7.462, 1.465, 7.648], [7.165, 1.758, 15.723], [4.616, 10.152, 12.672], [4.643, 3.45, 12.091], [8.928, 5.584, 11.296], [0.608, 5.932, 13.646], [3.541, 6.37, 7.059], [8.438, 3.956, 7.39], [8.002, 0.089, 10.212], [2.795, 9.296, 5.736], [7.58, 2.902, 11.435], [5.598, 9.187, 6.316], [5.958, 8.474, 10.912], [0.24, 7.899, 5.87], [0.877, 9.768, 11.623], [7.723, 3.121, 22.676], [3.359, 2.811, 18.892], [2.332, 6.379, 20.622], [6.183, 8.374, 20.73], [7.722, 10.122, 22.676], [3.884, 1.367, 23.173], [8.618, 1.65, 17.873], [1.219, 6.616, 24.268], [7.766, 1.369, 24.633], [10.251, 6.618, 22.874], [10.25, 3.118, 22.876], [7.318, 3.312, 20.524], [2.514, 4.867, 24.644], [1.219, 3.116, 24.268], [3.35, 8.355, 20.91], [8.642, 9.951, 18.87], [10.015, 2.533, 15.665], [7.766, 4.868, 24.631], [6.473, 3.115, 24.263], [1.012, 0.905, 17.595], [9.136, 4.867, 23.16], [2.178, 3.119, 20.511], [4.872, 1.44, 19.298], [7.445, 10.079, 20.564], [0.073, 1.366, 24.689], [1.043, 4.796, 20.793], [4.378, 6.194, 16.436], [5.327, 1.366, 24.694], [6.083, 10.073, 18.872], [7.987, 9.457, 16.072], [1.219, 10.115, 24.269], [0.072, 4.868, 24.69], [2.473, 6.62, 22.687], [6.36, 1.388, 20.708], [10.042, 4.976, 19.345], [8.85, 4.889, 21.072], [7.237, 0.287, 17.204], [10.249, 10.116, 22.877], [3.767, 8.651, 17.283], [0.158, 8.373, 17.166], [4.997, 10.116, 22.881], [6.473, 6.615, 24.262], [2.514, 1.37, 24.645], [5.326, 8.365, 24.694], [4.711, 8.326, 19.154], [9.136, 1.367, 23.161], [1.112, 1.406, 20.793], [2.471, 3.121, 22.685], [7.724, 6.62, 22.675], [7.31, 6.634, 20.527], [1.041, 4.799, 14.715], [2.514, 8.369, 24.642], [3.886, 8.366, 23.171], [8.821, 8.394, 21.003], [9.866, 8.259, 18.986], [5.326, 4.866, 24.694], [7.765, 8.368, 24.63], [5.033, 0.945, 17.08], [2.288, 10.272, 20.681], [10.184, 1.11, 19.257], [0.072, 8.365, 24.69], [4.997, 3.116, 22.881], [8.308, 3.95, 18.86], [6.473, 10.115, 24.263], [9.137, 8.366, 23.16], [8.67, 6.631, 19.018], [8.896, 1.304, 20.889], [5.927, 3.122, 18.899], [4.998, 6.615, 22.879], [3.884, 4.866, 23.172], [2.471, 10.122, 22.686], [3.544, 4.802, 20.973], [4.896, 4.288, 13.434], [2.804, 1.995, 15.701], [0.47, 3.072, 19.046], [6.269, 4.95, 20.763], [10.074, 9.335, 15.177], [2.509, 4.692, 17.317], [0.635, 9.685, 19.752], [1.157, 3.345, 16.493], [4.704, 4.932, 18.127], [3.655, 1.408, 21.065], [10.195, 4.821, 17.249], [1.552, 8.338, 11.877], [1.944, 9.571, 15.343], [5.94, 6.028, 14.771], [8.434, 1.744, 12.218], [3.487, 10.317, 19.101], [0.776, 6.794, 19.339], [2.033, 6.965, 16.592], [8.225, 3.503, 16.649], [5.04, 2.306, 15.051], [3.418, 6.66, 18.952], [5.955, 6.731, 18.744], [2.835, 0.049, 16.844], [7.918, 4.419, 11.821]]}, "structure_after_r2SCAN": {"cell_angstrom": [10.5, 10.5, 30.0], "elements": "O O O O O O Si O Si Si Si O O O O O Si Si Si O O O O O O Si Si Si O O O Si O O O O Si O O O O Si O O O O Si Si O O Si Si O O Si O O O O O Si Si Si Si O O O Si O O O Si O O Hf O O Hf O Hf O O O Hf O Hf O O O O Hf O Hf Hf Hf Hf O O O O O O Hf O O O Hf O Hf O O O O Hf O O Hf Hf O O O Hf O O Hf O Hf O O O Hf Hf O O O Hf Hf O O O O Hf O O O O O O La O O Pa Pa O O O O La O O O La Pa La O O Pa O", "tags": "101110011011010001010010011000100001011110010000100011110011111001010101211122122221221112212111211211222111121122221212211221122111221221112221111111111111111111111111", "positions_angstrom": [[7.763, 2.632, 9.85], [5.072, 6.774, 6.604], [5.744, 5.941, 9.977], [7.278, 9.824, 12.622], [9.81, 9.986, 12.203], [7.881, 7.636, 6.266], [1.552, 8.604, 6.609], [3.425, 6.68, 10.776], [4.192, 5.522, 9.92], [4.148, 9.952, 6.442], [8.364, 0.149, 11.754], [1.704, 5.851, 12.595], [2.979, 3.093, 6.511], [3.619, 2.128, 12.563], [3.766, 5.393, 8.334], [9.77, 1.144, 8.698], [4.413, 2.364, 6.742], [5.825, 9.023, 12.398], [8.202, 1.289, 9.102], [3.981, 4.105, 10.691], [1.189, 4.68, 8.093], [5.832, 3.13, 6.434], [1.936, 0.253, 12.275], [2.469, 7.542, 7.474], [9.342, 5.638, 5.545], [1.91, 6.837, 11.331], [3.494, 0.601, 11.982], [9.357, 4.074, 5.992], [6.7, 7.83, 8.458], [0.802, 9.751, 7.473], [1.055, 6.614, 9.984], [0.252, 5.694, 8.954], [4.373, 0.968, 5.894], [9.897, 6.681, 7.953], [2.63, 5.498, 6.01], [8.035, 6.868, 10.649], [3.447, 0.871, 8.896], [7.087, 5.208, 15.054], [0.692, 9.885, 10.053], [5.918, 2.65, 11.752], [9.688, 5.821, 12.451], [7.42, 2.819, 6.714], [1.883, 1.278, 8.712], [3.8, 0.597, 10.416], [0.444, 3.66, 5.904], [4.423, 2.023, 8.331], [1.805, 4.212, 6.636], [0.62, 0.262, 8.712], [5.758, 7.833, 13.418], [3.784, 10.035, 8.034], [9.432, 7.019, 6.413], [6.34, 7.835, 6.881], [0.057, 7.197, 14.384], [9.696, 4.917, 9.922], [6.608, 7.312, 9.995], [5.085, 4.274, 16.49], [8.34, 2.939, 5.306], [7.462, 1.465, 7.648], [5.991, 1.892, 15.441], [4.582, 10.089, 12.62], [4.538, 3.438, 12.072], [8.815, 5.518, 11.154], [0.361, 5.839, 13.582], [3.541, 6.37, 7.059], [8.438, 3.956, 7.39], [7.98, 0.055, 10.161], [2.795, 9.296, 5.736], [7.465, 2.874, 11.416], [5.598, 9.187, 6.316], [5.91, 8.498, 10.849], [0.24, 7.899, 5.87], [0.846, 9.732, 11.642], [6.435, 3.095, 22.347], [2.15, 2.615, 18.542], [1.127, 6.362, 20.312], [4.959, 8.372, 20.41], [6.434, 10.096, 22.347], [2.596, 1.342, 22.844], [7.57, 1.61, 17.45], [-0.069, 6.59, 23.939], [6.478, 1.344, 24.304], [8.963, 6.592, 22.545], [8.962, 3.092, 22.547], [6.145, 3.201, 20.166], [1.226, 4.841, 24.315], [-0.069, 3.09, 23.94], [2.108, 8.354, 20.647], [7.467, 9.942, 18.549], [9.054, 2.724, 15.432], [6.478, 4.843, 24.302], [5.186, 3.09, 23.934], [-0.02, 0.965, 17.386], [7.848, 4.842, 22.831], [0.957, 3.07, 20.158], [3.677, 1.333, 19.026], [6.242, 10.067, 20.237], [-1.215, 1.341, 24.36], [-0.169, 4.773, 20.514], [3.159, 5.793, 16.287], [4.039, 1.34, 24.365], [4.939, 10.088, 18.541], [6.831, 9.475, 15.759], [-0.068, 10.09, 23.94], [-1.216, 4.842, 24.361], [1.185, 6.594, 22.358], [5.117, 1.309, 20.481], [8.85, 4.954, 19.084], [7.549, 4.885, 20.752], [6.11, 0.344, 16.837], [8.961, 10.091, 22.548], [2.678, 8.585, 16.862], [-1.101, 8.237, 16.836], [3.709, 10.091, 22.552], [5.185, 6.59, 23.933], [1.226, 1.344, 24.316], [4.038, 8.34, 24.365], [3.54, 8.384, 18.834], [7.848, 1.341, 22.832], [-0.114, 1.362, 20.473], [1.183, 3.096, 22.356], [6.436, 6.595, 22.346], [6.121, 6.645, 20.184], [0.608, 4.732, 14.728], [1.226, 8.343, 24.313], [2.598, 8.341, 22.842], [7.578, 8.354, 20.668], [8.654, 8.237, 18.649], [4.038, 4.841, 24.364], [6.478, 8.342, 24.301], [3.852, 0.888, 16.738], [1.067, 10.228, 20.349], [8.997, 1.055, 18.899], [-1.216, 8.34, 24.362], [3.709, 3.091, 22.552], [7.202, 3.816, 18.558], [5.185, 10.09, 23.934], [7.849, 8.341, 22.831], [7.487, 6.581, 18.699], [7.641, 1.343, 20.521], [4.751, 2.96, 18.629], [3.71, 6.59, 22.55], [2.596, 4.84, 22.843], [1.183, 10.097, 22.357], [2.344, 4.752, 20.592], [4.56, 4.379, 13.354], [1.706, 2.011, 15.528], [-0.716, 3.043, 18.776], [5.015, 4.939, 20.15], [8.883, 8.903, 14.759], [1.293, 4.706, 17.635], [-0.568, 9.642, 19.396], [0.177, 3.287, 16.508], [3.655, 4.939, 18.168], [2.414, 1.349, 20.741], [9.125, 4.832, 17.022], [1.48, 8.285, 11.908], [0.568, 9.763, 15.059], [5.1, 6.234, 14.912], [8.344, 1.718, 12.177], [2.307, 10.194, 18.762], [-0.406, 6.814, 19.065], [0.93, 6.811, 16.595], [7.249, 3.594, 16.29], [3.883, 2.721, 15.136], [2.343, 6.732, 18.75], [4.838, 6.822, 18.358], [1.721, 0.02, 16.475], [7.791, 4.401, 11.705]]}, "run_times": ["melt and quench of 2 cells with the learned potential PET-MAD, 64 runs (168 atoms): 1,933 to 6,230 s each on 4 vCPUs (AMD EPYC, Intel Xeon).", "r²SCAN relaxation, 128 runs (168 atoms): 371 to 2,107 s each on 16 vCPUs (AMD EPYC, Intel Xeon).", "HSE06 single point, 4 runs (168 atoms): 621 to 896 s each on 16 vCPUs (AMD EPYC, Intel Xeon)."]}